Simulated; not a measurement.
{"formula": "FeZn8", "space_group": "Immm", "property": "magnetic ground state among collinear orders", "method": {"name": "r²SCAN", "program": "dft", "known_error": "On metals of V to Ni other than oxides and halides in our tests, it told rightly whether a magnet has a net moment or is an antiferromagnet in 82 of 96, made strong magnets' net moments 14% too large on average, and gave moments to 13 of 22 that have no magnetic order. Its competing phases and elements may have used any of our builds. Put on one zero, their energies agreed within 0.13 meV per atom in nine of ten, but about one magnetic run in fifty ended in another state."}, "notes": ["The moments are spins alone, and a site's is that within a sphere whose radius is about 0.4 of its atom's shortest bond.", "Moments that are too large can reverse the polarisation's sign, as they do in iron.", "r²SCAN puts the magnetic metals Cr, Fe and Co too low in energy beside many of their compounds, so one that has been made can seem unstable, most of all where that element is among its competing phases.", "In our tests r²SCAN made most magnetic metals' net moments too large, a few by over half. A weak moment can be several times too large, and even a large one may not be real."], "caution": "Some of these results are doubtful; see the notes after them.", "structure": {"cell": {"a": 2.636, "b": 9.138, "c": 10.357}, "sites": [["Fe", "2a", 0, 0, 0], ["Zn", "4g", 0, 0.2839, 0], ["Zn", "4i", 0, 0, 0.3739], ["Zn", "8l", 0, 0.3557, 0.3139]], "relaxed_in": "r²SCAN", "starting_structure": "a calculated one from the Alexandria database"}, "values": {"magnetic_order": "ferromagnetic", "kind_of_order_is_decided_in_this_method": false, "net_moment_μB_per_formula_unit": 2.47, "magnetisation_T": 0.23, "site_moments_μB": {"Fe": 2.73}, "spin_polarisation_at_fermi_level_percent": -31, "list_of_orders_from_another_structure_or_filling": [{"order": "spins opposed in none of the Fe–Fe pairs at 2.69 Å and all at 6.96 Å", "energy_meV_per_magnetic_atom": -10.1}, {"order": "spins opposed in none of the Fe–Fe pairs at 2.69 Å and 3/4 at 6.96 Å", "energy_meV_per_magnetic_atom": -7.7}, {"order": "parallel spins", "energy_meV_per_magnetic_atom": 0}, {"order": "spins opposed in none of the Fe–Fe pairs at 2.69 Å and half at 6.96 Å", "energy_meV_per_magnetic_atom": 0.4}, {"order": "spins opposed in all of the Fe–Fe pairs at 2.69 Å and half at 6.96 Å", "energy_meV_per_magnetic_atom": 346}]}, "ground_state": {"method": "r²SCAN", "program": "dft", "energy_above_hull_meV_per_atom": 35}, "notes_on_the_results": {"notes": ["By their coarse meshes of k-points, the list's energies can be several meV off.", "The runs in the list of orders had another structure, spin state or filling of the orbitals than the ground state, so their energies don't measure the coupling of its spins.", "The polarisation is averaged over about 0.1 eV, and is negative since it favours the minority spin.", "The crystal's relaxation began in space group I4/mmm with 9 atoms in the primitive cell, and didn't keep that symmetry.", "The magnetic order is undecided, since an order that lay near or below parallel spins in rougher runs has no final run on this structure. The values are for the lowest that has one.", "This is the lowest state found from nine collinear starts. The list's distances and energies, per Fe, are from rougher runs with fewer k-points, on the structure to which parallel spins first relaxed. With the two compared states relaxed and with the full k-points, the best other state (spins opposed in all of the pairs at 2.69 Å and half at 6.96 Å) lies 218 meV per Fe higher. The list leaves out further states, from +0.5 up.", "Parallel spins gain 319 meV per Fe by a distortion that changes the crystal's symmetry, to which an opposed order led.", "Another order, which lay 10.1 meV per Fe below parallel spins in the rougher runs, has no final run on this state's structure. So their lead may be smaller."]}}